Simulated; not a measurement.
{"what": "Modifying a surface, as before an etch: added HF, on GaN(0001), with NH₂ on three in four of the top Ga atoms and NH₃ on the rest", "coverage": "6 HF molecules in the cell, which is 5.7 per nm², or 1/2 for each (1×1) cell of the unreconstructed face", "series": "The coverage changes, through 1, 2, 4, 6 and 8 in the cell.", "method": "Plane-wave PAW DFT in our DFT code, with a smooth cutoff centred on 570 eV, a Γ-centred 2×2 mesh, a dipole correction, and Gaussian smearing of 0.02 eV, extrapolated to zero. Slabs and gases were relaxed in r²SCAN+rVV10. RPBE, rev-vdW-DF2 and HSE06 are single points on the r²SCAN+rVV10 structures and lattice, and of those only rev-vdW-DF2 has dispersion. The cell keeps the untreated lattice, so a modified layer can be strained. Energies have no zero-point, thermal or spin–orbit terms, and none is a barrier. Each slab's energy had a search for lower electronic states, spin-polarised ones included (a lighter one in HSE06). Each gas is the lowest of a few shapes, in each functional's own lowest spin, which needn't be the measured ground state.", "starting_surface": "Ga₄₈H₃₆N₆₀, over 104.9 Å². The slab was cut from the bulk crystal, with 4 bilayers, and H on three in four of the back's N atoms, which fills its bands. The lowest 2 bilayers and those H are held. The best arrangements from annealing with the learned potential PET-MAD-S were at most 0.01 eV lower in DFT. The slab is undoped, so the field of the crystal's spontaneous polarisation isn't screened by carriers.", "search": "Basin hopping with short anneals, on the learned potentials PET-MAD-XS and PET-MAD-S (1.6), which have no spin, tried 13,236 structures, with the added atoms on the surface, in its bonds and beneath it. The lowest structures on like materials, at a neighbouring coverage (after a further search) and with other added elements were also tried here, first on a learned potential. The surface's own atoms could move, but none was added or lost. A structure didn't count if a molecule had come off (but for a hydride that hydrogen bonds hold), if two like added atoms had bonded, if one lay among the held atoms, or if it stood over 6 Å above the starting top. DFT calculated 26 of them and relaxed 19, with PET-MAD-S choosing the optimiser's steps. The lowest in this cell needn't be the real surface's form, nor one that it can reach.", "known_errors": "This surface's values haven't been checked against measurements. On elemental metals, r²SCAN+rVV10 overbound 14 measured adatoms by a mean 12% of their bonds (0.41 eV), and RPBE erred by 5%. Against nine measured enthalpies of reactions among main-group gases, the bare electronic energies were off by a mean 2% (0.16 eV) in r²SCAN+rVV10, 8% in RPBE, 5% in rev-vdW-DF2 and 2% in HSE06. Against four of tungsten's fluorides, which also lack spin–orbit coupling, r²SCAN+rVV10 overbound by a mean 7% (0.9 eV). Removal energies haven't been checked against measurements, and aren't etch rates. They can jump by several eV between coverages, with how well the hole heals. Of about 1,600 whose remaining atoms another calculation also reached, a fifth were over 10% lower with the rest in its lowest known form. RPBE's removal energies can be far below the others'. In one test each on Si, TiN and HfO₂, relaxing the slabs in RPBE at its own volume raised them by 1, 5 and 19% (up to 0.65 eV), which closed under a fifth of that difference. A second search, twice as hard and from another seed, ended over 0.05 eV a cell above or below the first in 3 of 78 plain overlayers, and in 33 of 76 rebuilt layers. Those 33 differed by a median 3% of the mean reaction energy (0.04 eV), and four by over 10%. On the same structures and one k-point, VASP differed from our DFT code by a mean 0.7% in both 173 reaction energies (0.01 eV) and 100 removal energies (0.03 eV).", "lowest_structure_in_r²SCAN+rVV10": "The added atoms lie on the surface, and break none of its back bonds. Still whole: 0 of the 6 HF. Formed, and still on the surface: 4 NH₃ and 1 NH₄⁺.", "reaction_energies_eV (negative is downhill)": [{"reaction": "HF(g) → HF(surface, split or whole)", "mean_from_the_starting_surface": {"r²SCAN+rVV10": -1.43, "RPBE": -1.25, "rev-vdW-DF2": -1.34, "HSE06": -1.29}, "methods_on_its_sign": "they agree", "mean_from_4_to_6_in_the_cell": {"r²SCAN+rVV10": -1.28, "RPBE": -0.94, "rev-vdW-DF2": -1.19, "HSE06": -1.08}}], "taking_off_an_atom": {"about": "The energy to take one atom of the surface into the gas, alone or with ligands from within 5 Å. PET-MAD-S ranked up to 12 unlike atoms that have enough within that reach, mostly with only their own and the nearest others, and DFT relaxed what the easiest of those left behind. That had no further search, so each value is an upper bound on its reaction's energy in this cell. A lone atom was taken from a modified site. Bonds and moves are net changes, since a like atom can drop into the hole. Only these products were tried.", "from_this_surface": [{"leaves_as": "GaF₃(g)", "its_unpaired_electrons_in_r²SCAN+rVV10": 0, "energy_eV": {"r²SCAN+rVV10": 5.3, "RPBE": 4.65, "rev-vdW-DF2": 5.02, "HSE06": 4.92}, "methods_on_the_sign": "they agree", "bonds_cut": {"Ga–N": 3, "Ga–F": 2}, "net_bonds_gained_by_the_rest": {"Ga–N": 2}, "its_ligands": "It had 1 of its 3 ligands, and took 2 from other atoms.", "atoms_tried": 9, "largest_move_of_the_rest_Å": 4.23}, {"leaves_as": "NH₃(g)", "its_unpaired_electrons_in_r²SCAN+rVV10": 0, "energy_eV": {"r²SCAN+rVV10": 0.42, "RPBE": 0.08, "rev-vdW-DF2": 0.37, "HSE06": 0.22}, "methods_on_the_sign": "they agree", "its_ligands": "It had 3 of its 3 ligands already.", "atoms_tried": 10, "largest_move_of_the_rest_Å": 1.36}]}, "the_modified_layer": {"about": "All in r²SCAN+rVV10, as means over each group. For the surface's own atoms, two numbers are the values before and after the modification. Bonds are judged by distance. A back bond joins two of the starting surface's atoms, other than H and terminal groups, and counts as broken once it's 25% longer or another atom has gone into it. ICOHP (more negative for a stronger covalent bond, and not a bond energy) and the bond order ICOBI come from our DFT code's own, still provisional projection, and compare only between bonds of the same elements. Bader's charges are left out where their basins are in doubt. Löwdin's depend on the projection, and show only trends.", "added_atoms": [{"atoms": "5 F, bonded to 1 Ga", "height_over_those_Å": 1.81, "Bader_charge_e": -0.78, "Löwdin_charge_e": -0.53, "F–Ga": {"length_Å": 1.813, "ICOHP_eV": -6.36, "ICOBI": 0.56}}, {"atoms": "1 F, held by hydrogen bonds alone", "Bader_charge_e": -0.82, "Löwdin_charge_e": -0.65}, {"atoms": "6 H, bonded to 1 N", "height_over_those_Å": 0.38, "Bader_charge_e": 0.43, "Löwdin_charge_e": 0.33, "H–N": {"length_Å": 1.027, "ICOHP_eV": -8.78, "ICOBI": 0.83}}], "lowest_and_highest_added_atom_over_the_starting_top_Å": [-0.72, 2.97], "mean_distance_to_the_nearest_like_added_atom_Å": {"F": 3.26, "H": 2.39}, "the_surface's_atoms": [{"atoms": "5 Ga, bonded to 1 F of the added atoms", "rise_Å": -0.06, "Bader_charge_e": [1.68, 1.78], "change_of_Löwdin_charge_e": 0.12, "back_bonds_an_atom": {"before": 3.0, "kept": 3.0}, "kept_back_bonds": {"to": "N", "length_Å": [1.944, 1.929], "ICOHP_eV": [-5.71, -5.84], "ICOBI": [0.671, 0.676]}}, {"atoms": "1 N, bonded to 1 H of the added atoms", "rise_Å": -0.04, "Bader_charge_e": [-1.3, -1.31], "change_of_Löwdin_charge_e": 0.18}, {"atoms": "3 lifted N, bonded to 1 H of the added atoms", "rise_Å": 2.66, "Bader_charge_e": [-1.31, -1.12], "change_of_Löwdin_charge_e": 0.07}, {"atoms": "1 lifted N, bonded to 2 H of the added atoms", "rise_Å": 2.1, "Bader_charge_e": [-1.3, -1.19], "change_of_Löwdin_charge_e": 0.27}], "broken_back_bonds_in_the_cell": 0, "held_by_hydrogen_bonds_alone": {"NH₃": 4, "NH₄⁺": 1, "F⁻": 1}}, "levels_eV": {"about": "The edges are the highest filled and lowest empty levels on the mesh, from the vacuum over the top face. The whole slab's are often states of its untreated back, so the upper half's take only levels with a third or more of their weight above about the starting slab's middle, and can jump by 1 eV or more as a level crosses that share. They are a thin slab's, which may be surface states, and aren't the bulk's ionisation energy or electron affinity.", "edges": {"r²SCAN+rVV10": {"before": {"whole_slab": [-5.29, -2.61], "upper_half": [-5.29, -1.78]}, "after": {"whole_slab": [-5.51, -2.98], "upper_half": [-5.51, -2.11]}}, "HSE06": {"before": {"whole_slab": [-5.84, -2.39], "upper_half": [-5.84, -1.61]}, "after": {"whole_slab": [-6.17, -2.81], "upper_half": [-6.17, -1.99]}}}, "rise_of_the_vacuum_level_over_the_held_atoms'_potential": {"r²SCAN+rVV10": 0.36, "RPBE": 0.32, "rev-vdW-DF2": 0.32, "HSE06": 0.43}}, "other_structures": {"others_that_r²SCAN+rVV10_relaxed_to_within_0.01_to_0.2_eV_a_cell": 10, "some_with_other_sites_or_bonds (which needn't be the next lowest)": [{"r²SCAN+rVV10_energy_above_this_one_eV_a_cell": 0.01, "added_atoms": "6 F bonded to 1 Ga; 6 H bonded to 1 N. Broken bonds of the surface's own: 3."}, {"r²SCAN+rVV10_energy_above_this_one_eV_a_cell": 0.02, "added_atoms": "6 F bonded to 1 Ga; 6 H bonded to 1 N. Broken bonds of the surface's own: 0."}, {"r²SCAN+rVV10_energy_above_this_one_eV_a_cell": 0.42, "added_atoms": "6 H bonded to 1 N; 5 F bonded to 1 Ga; 1 F held by hydrogen bonds alone. Broken bonds of the surface's own: 3."}]}, "structure": {"about": "Relaxed in r²SCAN+rVV10, in Cartesian Å, and without its 81 deepest atoms.", "cell": [[11.006, 0.0, 0.0], [-5.503, 9.531, 0.0], [0.0, 0.0, 31.0]], "added": ["H 3.04 4.24 16.80", "H 8.43 2.33 16.76", "H 5.32 4.92 15.78", "H 6.80 4.04 15.78", "H -2.08 6.90 15.66", "F -0.18 6.42 14.96", "H -1.77 8.78 13.52", "F -3.64 9.47 13.14", "F 7.38 3.17 13.13", "F 4.54 1.61 13.12", "F -3.56 6.28 13.12", "F 4.64 4.85 13.11"], "others": ["H 4.53 0.69 16.61", "H -3.05 7.88 16.54", "H 7.01 1.77 16.12", "H 2.89 5.68 16.08", "N 7.72 2.52 16.07", "N 3.42 4.82 16.06", "N 5.30 0.60 15.95", "H -0.05 9.13 15.83", "N -3.04 7.20 15.79", "H 6.83 5.74 15.62", "N 6.28 4.88 15.41", "H 3.17 4.36 15.19", "H 8.16 2.46 15.15", "H 4.97 0.95 15.05", "H -3.31 7.69 14.94", "H 6.21 4.78 14.39", "H -0.65 5.26 13.97", "H -0.80 7.45 13.92", "H 1.16 6.47 13.92", "H 2.39 9.10 13.80", "H 1.23 2.92 13.80", "H 4.94 8.59 13.76", "H 9.42 1.30 13.76", "H 7.04 0.97 13.66", "H 0.03 1.15 13.63", "H 4.97 6.98 13.61", "H 2.79 6.80 13.58", "H 2.84 2.76 13.58", "H -0.93 3.61 13.55", "H -2.14 4.74 13.49", "H 2.16 5.22 13.49", "H -0.08 8.85 13.44", "N 4.46 7.81 13.32", "N 2.03 3.33 13.32", "N 1.97 6.24 13.31", "N -1.14 4.60 13.31", "N -0.77 1.70 13.31", "N 7.14 0.03 13.30", "N -0.93 8.25 13.27", "Ga 1.85 3.17 11.44", "Ga 4.57 7.94 11.44", "Ga 7.35 0.01 11.43", "Ga -0.91 1.58 11.42", "Ga -0.93 4.75 11.36", "Ga 1.83 6.35 11.35", "Ga -0.92 7.96 11.34", "Ga 1.83 0.00 11.32", "Ga -3.67 6.36 11.32", "Ga 7.33 3.17 11.31", "Ga 4.58 1.60 11.31", "Ga 4.59 4.77 11.31", "N 0.91 4.76 10.76", "N 0.92 7.94 10.75", "N 3.67 9.53 10.75", "N 0.92 1.60 10.74", "N -1.82 6.36 10.74", "N 6.41 7.94 10.73", "N 9.17 3.16 10.73", "N 6.42 1.58 10.72", "N 3.66 6.36 10.72", "N 6.43 4.77 10.72", "N 3.67 3.19 10.72", "N 3.66 0.01 10.71"]}, "beyond_DFT": {"method": "The RPA is exact exchange and the random-phase approximation's correlation on PBEsol's orbitals, in our DFT code, as single points without spin on the r²SCAN+rVV10 structures, and rSE adds renormalised single excitations. The slabs have one shifted k-point, or 2×2 where that needed a large correction, and 10 Å or more of vacuum, and the response a cutoff of 200 eV, with our DFT code's own corrections for the mesh and that cutoff. A 2×2 mesh moved three such energies by at most 2%, and six with large corrections by 1 to 22% (about 0.02 eV at most). 400 eV moved three on Si(100) by about 1%. These values haven't been checked against measurements.", "k_mesh": "1×1", "reaction": "HF(g) → HF(surface, split or whole)", "mean_from_the_starting_surface_eV": {"RPA": -1.27, "RPA+rSE": -1.44}}, "run_times": ["r²SCAN+rVV10 relaxation of the starting surface in our DFT code, with other functionals' single points (144 atoms): 469 s on 16 vCPUs (AMD EPYC).", "r²SCAN+rVV10 relaxations of a gas in our DFT code, with other functionals' single points, 3 runs (2 to 4 atoms): 56 to 1,851 s each on 8 vCPUs (AMD EPYC, Intel Xeon).", "relaxations with the treatment undone, on the learned potential PET-MAD-S (1.6): 109 s on 16 vCPUs (AMD EPYC 9755).", "HSE06 single points in our DFT code, from r²SCAN+rVV10's states, 2 runs (144 to 156 atoms): 39 to 92 s each on one H100.", "basin hopping on the learned potentials PET-MAD-XS and PET-MAD-S (1.6), 6 runs (156 atoms): 4,852 to 10,183 s each on 16 vCPUs (AMD EPYC, Intel Xeon).", "r²SCAN+rVV10 relaxations of a coverage's candidates in our DFT code, with other functionals' single points, 5 runs (156 atoms): 766 to 9,545 s each on 16 vCPUs (AMD EPYC 9755, Intel Xeon, Intel Xeon 6975P-C).", "relaxations with a learned potential, and not DFT, 5 runs (156 atoms): 2 to 4 s each on one shared H100.", "r²SCAN+rVV10 relaxations of the surfaces that products leave behind, in our DFT code, with other functionals' single points (152 atoms): 2,501 s on 16 vCPUs (Intel Xeon 6975P-C).", "the RPA on PBEsol's orbitals, in our DFT code, 2 runs (144 to 156 atoms): 53 to 57 s each on one H100.", "the RPA on PBEsol's orbitals, in our DFT code (2 atoms): 10 s on one H200."]}